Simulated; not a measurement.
{"formula": "MgCdTe2", "space_group": "I-42d", "property": "band gap under pressure", "method": {"name": "r²SCAN+rVV10, from cells of slightly less and more volume with the shape and atoms relaxed, at 0 K", "program": "dft", "known_error": "In our tests of r²SCAN on nine mostly stiff crystals without moments, the gap's dE/d ln V was on average 1.0 eV from the measured one and its dE/dP 7 meV per GPa, though a soft crystal's error per GPa can be many times that."}, "notes": ["The slopes leave out spin–orbit coupling, which can change them.", "The remaining notes are on the crystal's structure and ground state.", "The gap in r²SCAN+rVV10 is typically 20 to 30% too narrow, by our tests.", "With spin–orbit coupling a gap in r²SCAN+rVV10 is usually too narrow, so it needn't be nearer the real one than the gap without."], "values": {"gap_slope_with_pressure_meV_per_GPa": 99.8, "gap_slope_with_log_volume_eV": -4.04, "least_direct_gap_slope_with_log_volume_eV": -4.04, "hydrostatic_bulk_modulus_GPa": 40.5}, "structure": {"cell": {"a": 6.471, "c": 12.977}, "sites": [["Mg", "4a", 0, 0, 0], ["Cd", "4b", 0, 0, 0.5], ["Te", "8d", 0.2441, 0.25, 0.125]], "relaxed_in": "r²SCAN+rVV10", "starting_structure": "a calculated one from the Materials Project"}, "ground_state": {"method": "r²SCAN+rVV10", "program": "dft", "energy_above_hull_meV_per_atom": 3, "band_gap_eV": 2.12, "band_gap_with_spin_orbit_eV": 1.86, "magnetic_order": "none"}, "notes_on_the_results": {"notes": ["With 2% less and more volume (steps of 0.02 in ln V), and the shape and atoms relaxed, the pressure changes by +0.84 and −0.77 GPa, which is a bulk modulus of 40.5 GPa. Each 1% of volume changes a by 0.34% and c by 0.32%.", "The r²SCAN+rVV10 gap changes by +81 meV when squeezed and by −80 meV when stretched, so dE/d ln V is −4.04 eV and dE/dP is 99.8 meV per GPa.", "The gap stays direct, so the least direct gap has nearly the same slope."]}, "run_times": {"this_property": ["r²SCAN+rVV10 relaxation in a fixed cell, 5 runs (8 atoms, 147 k-points): from 6 s (1 step) to 13 s (3 steps) on 16 vCPUs (AMD EPYC), summing to 45 s.", "r²SCAN+rVV10 single point with band energies, 3 runs (8 atoms, 32 k-points, bands at 31 k-points): 12 to 16 s each on 4 vCPUs (AMD EPYC), summing to 44 s.", "Together these used 15 vCPU-minutes."]}}